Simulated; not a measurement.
{"formula": "Ni2ZrGa", "space_group": "P6_3/mmc", "property": "relaxed structure and formation energy", "method": {"name": "r²SCAN", "program": "dft", "known_error": "On alloys and other crystals with few anions or none in our tests, it missed measured formation enthalpies by 0.05 eV per atom and volumes by 1.5% on average. Its competing phases and elements may have used any of our builds. Put on one zero, their energies agreed within 0.13 meV per atom in nine of ten, but about one magnetic run in fifty ended in another state."}, "notes": ["A learned potential took the relaxation's first steps, and DFT finished it. No distortion of lower symmetry was looked for, except any that an order of spins or orbitals brings, so the crystal may be unstable against one.", "The hull is built from a list of measured and predicted phases of these elements, in the same method. Most of those were relaxed by a learned potential and then loosely by DFT, which in a few left the potential's cell as it was.", "In our tests the cohesive energies of 22 transition metals missed by 0.4 eV per atom on average, and a compound carries its elements' errors in proportion.", "The states at the Fermi level are averaged over about 0.1 eV."], "values": {"formation_energy_eV_per_atom": -0.607, "energy_above_hull_meV_per_atom": 0, "cohesive_energy_eV_per_atom": 5.07, "band_gap_eV": 0.0, "states_at_fermi_level_per_eV_per_atom": 0.63, "unenhanced_sommerfeld_coefficient_mJ_per_K2_per_mol_of_atoms": 1.49, "density_g_per_cm3": 8.04, "volume_Å3_per_atom": 14.37, "magnetic_order": "none", "dimensions_of_bonding": 3, "is_polar": false, "nearest_neighbours_Å": {"Ni–Ga": 2.44, "Ni–Zr": 2.69}, "neighbours": {"Ni": "3 Ga at 2.44 Å, 4 Ni (1 at 2.67 and 3 at 2.71 Å) and 4 Zr (1 at 2.69 and 3 at 2.70 Å)", "Zr": "8 Ni (2 at 2.69 and 6 at 2.70 Å) and 6 Ga at 3.09 Å", "Ga": "6 Ni at 2.44 Å and 6 Zr at 3.09 Å"}, "lowest_mixture_of_other_formulas": [{"formula": "Zr6Ni16Ga7", "space_group": "Fm-3m", "share_of_atoms": 0.604, "formation_energy_eV_per_atom": -0.557, "structure_is_by_analogy": true}, {"formula": "ZrNiGa", "space_group": "P-62m", "share_of_atoms": 0.312, "formation_energy_eV_per_atom": -0.691, "structure_is_from": "the Materials Project"}, {"formula": "ZrNi3", "space_group": "P6_3/mmc", "share_of_atoms": 0.083, "formation_energy_eV_per_atom": -0.441, "structure_is_from": "the Materials Project"}], "energy_above_that_mixture_meV_per_atom": -17}, "measured": ["Measured on ZrNi2Ga (Heusler, Fm-3m): Sommerfeld coefficient 4.33 mJ/(K²·mol of atoms).", "Measured on ZrNi2Ga (Fm-3m): Sommerfeld coefficient 4.33 mJ/(K² mol of atoms) (below 4 K, from the heat capacity, on a polycrystal).", "Measured on ZrNi2Ga (Fm-3m): band gap 0 eV (a metal, no gap).", "Measured on ZrNi2Ga (L2_1 Heusler, Fm-3m): band gap 0 eV (a metal, no gap).", "Measured on ZrGaNi2 (Fm-3m): volume 14.21 Å³/atom (diffraction)."], "structure": {"cell": {"a": 4.061, "c": 8.049}, "sites": [["Ni", "4f", "1/3", "2/3", 0.584], ["Zr", "2c", "1/3", "2/3", 0.25], ["Ga", "2a", 0, 0, 0]], "relaxed_in": "r²SCAN", "before_relaxation": {"source": "a calculated one from the Open Quantum Materials Database", "space_group": "P6_3/mmc", "cell": {"a": 4.1, "c": 8.07}, "sites": [["Ni", "4f", "1/3", "2/3", 0.5852], ["Zr", "2c", "1/3", "2/3", 0.25], ["Ga", "2a", 0, 0, 0]]}}, "notes_on_the_results": {"notes": ["The formation energy is relative to ferromagnetic fcc Ni, ω-Zr (lower in r²SCAN than its usual form) and α-Ga.", "Another structure of this formula, a measured one (COD 1522464) in space group Fm-3m, lies 66 meV per atom above the crystal.", "The relaxed crystal is itself among the listed phases, one from OQMD.", "No lower state came from starting with parallel or opposed spins."]}, "run_times": {"relaxation_and_ground_state": ["The learned potential PET-OMat, first guess at the structure, which DFT may not use (8 atoms): 9 s on 4 vCPUs (AMD EPYC).", "r²SCAN single point, 10 runs (8 atoms): from 6 s (108 k-points, spin-polarised) to 13 s (405 k-points, spin-polarised, light settings) on 4 vCPUs (AMD EPYC), summing to 92 s.", "r²SCAN single point, 2 runs (16 atoms, 250 k-points, spin-polarised, light settings): 16 to 19 s each on 16 vCPUs (AMD EPYC).", "r²SCAN relaxation (8 atoms, 405 k-points, 5 steps): 12 s on 4 vCPUs (AMD EPYC).", "r²SCAN single point with band energies (8 atoms, 500 k-points, bands at 158 k-points): 15 s on 4 vCPUs (AMD EPYC).", "Together these used 18 vCPU-minutes."]}}